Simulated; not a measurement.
{"formula": "CaPt3In6", "space_group": "P2_1/m", "property": "relaxed structure and formation energy", "method": {"name": "r²SCAN", "program": "our DFT code", "known_error": "On alloys and other crystals with few anions or none in our tests, it missed measured formation enthalpies by 0.05 eV per atom and volumes by 1.5% on average. Its competing phases and elements may have used any of our builds. Put on one zero, their energies agreed within 0.13 meV per atom in nine of ten, but about one magnetic run in fifty ended in another state."}, "notes": ["A learned potential took the relaxation's first steps, and DFT finished it. No distortion of lower symmetry was looked for, except any that an order of spins or orbitals brings, so the crystal may be unstable against one.", "The values with spin–orbit coupling rest on a further run, with no atom moved. All the others leave it out. In our tests on six compounds, our DFT code and VASP differed by 0.01 eV per atom on average in the coupling's effect on the formation energy.", "The hull is built from a list of measured and predicted phases of these elements, in the same method. Most of those were relaxed by a learned potential and then loosely by DFT, which in a few left the potential's cell as it was.", "In our tests the cohesive energies of 22 transition metals missed by 0.4 eV per atom on average, and a compound carries its elements' errors in proportion.", "The states at the Fermi level are averaged over about 0.1 eV.", "A label such as Pt1 counts that element's sites, in the structure's order.", "The formation energy is relative to fcc Ca, fcc Pt and tetragonal In.", "Our list of phases has no other structure of this formula, so none was compared."], "structure": {"cell": {"a": 9.433, "b": 4.45, "c": 10.477, "beta": 93.36}, "sites": [["Ca", "2e", 0.0976, 0.25, 0.2513], ["Pt", "2e", 0.1175, 0.25, 0.667], ["Pt", "2e", 0.4903, 0.25, 0.329], ["Pt", "2e", 0.7796, 0.25, 0.9595], ["In", "2e", 0.0826, 0.25, 0.9259], ["In", "2e", 0.3709, 0.25, 0.558], ["In", "2e", 0.4058, 0.25, 0.0712], ["In", "2e", 0.6641, 0.25, 0.7114], ["In", "2e", 0.7373, 0.25, 0.2168], ["In", "2e", 0.878, 0.25, 0.5006]], "relaxed_in": "r²SCAN", "before_relaxation": {"source": "a calculated one from the Alexandria database", "space_group": "P2_1/m", "cell": {"a": 9.758, "b": 4.445, "c": 10.43, "beta": 93.63}, "sites": [["Ca", "2e", 0.0944, 0.25, 0.2529], ["Pt", "2e", 0.1191, 0.25, 0.6667], ["Pt", "2e", 0.4925, 0.25, 0.3293], ["Pt", "2e", 0.7877, 0.25, 0.954], ["In", "2e", 0.0827, 0.25, 0.926], ["In", "2e", 0.3682, 0.25, 0.558], ["In", "2e", 0.3995, 0.25, 0.0706], ["In", "2e", 0.6661, 0.25, 0.7053], ["In", "2e", 0.7329, 0.25, 0.2138], ["In", "2e", 0.8794, 0.25, 0.5017]]}}, "values": {"formation_energy_eV_per_atom": -0.617, "energy_above_hull_meV_per_atom": 78, "cohesive_energy_eV_per_atom": 3.97, "band_gap_eV": 0.0, "states_at_fermi_level_per_eV_per_atom": 0.37, "unenhanced_sommerfeld_coefficient_mJ_per_K2_per_mol_of_atoms": 0.87, "density_g_per_cm3": 9.94, "volume_Å3_per_atom": 21.95, "magnetic_order": "none", "formation_energy_with_spin_orbit_eV_per_atom": -0.599, "band_gap_with_spin_orbit_eV": 0.0, "states_at_fermi_level_with_spin_orbit_per_eV_per_atom": 0.37, "dimensions_of_bonding": 3, "is_polar": false, "nearest_neighbours_Å": {"Pt–In": 2.67, "Ca–Pt": 3.16}, "neighbours": {"Ca": "4 Pt (2 at 3.16 and 2 at 3.39 Å) and 10 In at 3.17 to 3.56 Å", "Pt1 and Pt3": "7 In at 2.71 to 2.90 Å and 2 Ca at 3.16 to 3.39 Å", "Pt2": "7 In at 2.67 to 2.81 Å", "In1": "4 Pt (1 at 2.75, 2 at 2.81 and 1 at 2.90 Å), 5 In (2 at 3.17, 2 at 3.22 and 1 at 3.33 Å) and 3 Ca (2 at 3.30 and 1 at 3.40 Å)", "In2": "4 Pt (2 at 2.71 and 2 at 2.81 Å) and 3 In (1 at 3.12 and 2 at 3.27 Å)", "In3": "3 Pt (1 at 2.77 and 2 at 2.84 Å), 6 In at 3.26 to 3.40 Å and 1 Ca at 3.56 Å", "In4": "3 Pt (2 at 2.68 and 1 at 2.76 Å), 4 In (1 at 3.08, 1 at 3.12 and 2 at 3.28 Å) and 2 Ca at 3.17 Å", "In5": "4 Pt (1 at 2.67, 1 at 2.75 and 2 at 2.85 Å), 6 In at 3.18 to 3.44 Å and 1 Ca at 3.40 Å", "In6": "3 Pt (1 at 2.77 and 2 at 2.84 Å), 6 In at 3.08 to 3.27 Å and 3 Ca (2 at 3.42 and 1 at 3.43 Å)"}, "lowest_mixture_of_other_formulas": [{"formula": "PtIn2", "space_group": "Fm-3m", "share_of_atoms": 0.6, "formation_energy_eV_per_atom": -0.608, "structure_is_from": "the Materials Project"}, {"formula": "CaPtIn2", "space_group": "Cmcm", "share_of_atoms": 0.4, "formation_energy_eV_per_atom": -0.824, "structure_is_from": "the Materials Project"}], "energy_above_that_mixture_meV_per_atom": 78}, "notes_on_the_results": {"notes": ["No lower state came from starting with parallel spins."]}, "run_times": {"relaxation_and_ground_state": ["The learned potential PET-MAD, first guess at the structure, which DFT may not use (20 atoms): 19 s on 4 vCPUs (AMD EPYC).", "Our DFT code, r²SCAN single point (20 atoms, 24 k-points, spin-polarised): 84 s on 4 vCPUs (Intel Xeon).", "Our DFT code, r²SCAN single point, 4 runs (20 atoms): from 11 s (84 k-points, light settings) to 33 s (216 k-points) on 16 vCPUs (Intel Xeon), summing to 89 s.", "Our DFT code, r²SCAN relaxation, 2 runs (20 atoms): 61 s (216 k-points, 6 steps) and 2.2 min (84 k-points, 8 steps) on 16 vCPUs (Intel Xeon).", "Our DFT code, r²SCAN single point with band energies (20 atoms, 108 k-points, bands at 164 k-points): 2.7 min on 16 vCPUs (Intel Xeon).", "Our DFT code, r²SCAN single point with density of states (20 atoms, 48 k-points, 384-point k-mesh for the density of states): 97 s on 16 vCPUs (Intel Xeon).", "Our DFT code, r²SCAN+SOC single point with density of states (20 atoms, 48 k-points, 384-point k-mesh for the density of states): 2.5 min on 16 vCPUs (Intel Xeon).", "Together these used 3.2 vCPU-hours."]}}